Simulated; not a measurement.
{"formula": "CaAu8Sn2", "space_group": "Immm", "property": "Bader charges", "method": {"name": "r²SCAN, with Bader's analysis of the density", "program": "our DFT code", "known_error": "In our tests on over 100 crystals, our DFT code's and VASP's mean charges of an element differed by 0.01 e in the median, and by about 0.3 e at most, in perchlorates, where our DFT code's match a calculation with all the electrons."}, "notes": ["Sites are numbered by element in the order of the structure's list, and are given only where an element's atoms differ by 0.05 e or more.", "A Bader charge is not an oxidation state: in a salt it's usually smaller, and in an alloy it also counts how the atoms share the space.", "Our own script averages the atoms' charges, and gives any maximum of the density on a bond between two like atoms of a non-metal or metalloid to those atoms.", "Electrons between the atoms, as in an electride, count as an atom's unless the density has a maximum there.", "The values leave out spin–orbit coupling."], "structure": {"cell": {"a": 4.525, "b": 5.605, "c": 18.184}, "sites": [["Ca", "2a", 0, 0, 0], ["Au", "4i", 0, 0, 0.1782], ["Au", "4j", 0.5, 0, 0.4235], ["Au", "8l", 0, 0.2593, 0.4004], ["Sn", "4j", 0.5, 0, 0.2687]], "relaxed_in": "r²SCAN", "starting_structure": "a calculated one from the Alexandria database"}, "values": {"mean_charges_e": {"Ca": 1.48, "Au": -0.38, "Sn": 0.78}, "charges_of_unlike_sites_e": {"Au1": -0.58, "Au2": -0.35, "Au3": -0.3}, "mean_basin_volumes_Å3": {"Ca": 12.8, "Au": 22.1, "Sn": 20.6}}, "ground_state": {"method": "r²SCAN", "program": "our DFT code", "energy_above_hull_meV_per_atom": 59, "magnetic_order": "none"}, "notes_on_the_results": {"notes": ["The remaining notes are on the crystal's structure and ground state.", "The crystal's relaxation began in space group C2/m with 11 atoms in the primitive cell, and ended within 0.03 Å of the higher symmetry of space group Immm."]}, "run_times": {"this_property": ["Our DFT code, r²SCAN single point with Bader charges (11 atoms, 405 k-points): 15 s on 16 vCPUs (AMD EPYC)."]}}